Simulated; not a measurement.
{"material": "amorphous Ba₀.₇Ta₀.₃O₁.₄₅ on 4H-SiC", "family": "amorphous insulators on GaN and silicon carbide", "design": {"channel": "4H-SiC", "host": "Ba", "guest": "Ta", "share": 0.3, "nitrogen": 0}, "what": "band alignment of amorphous Ba₀.₇Ta₀.₃O₁.₄₅ on 4H-SiC(0001)", "method": "The line-up is the mean of 10 stacks in r²SCAN, and the insulator's edges are the median of 6 vibrating cells in dielectric-dependent PBE0. All were quenched with the learned potential PET-MAD. The channel's edges are HSE06's, with spin–orbit coupling. The code is our DFT code, but for the channel's lattice and spin–orbit shift and the permittivity, which are VASP's. The interfaces are abrupt, with no interlayer. A stack has a gap if r²SCAN gives it over 0.3 eV at its one k-point. The others are averaged in, and the barriers are unsound if they are the majority. The optical permittivity is from r²SCAN in VASP.", "check_against_measurements": {"summary": "Barriers for holes were compared with 18 photoemission values from three groups, mostly of simple oxides on GaN. A change of insulator within one group's values was 0.63 eV off, against 1.03 eV for predicting no change, but among the metal oxides alone it was hardly better than predicting no change. Barriers for electrons failed the same check (1.6 eV off, no better than no change), and oxynitrides, the interface's own dipole and the other properties are unchecked.", "properties": {"barrier for holes": {"bar": "missed, with an error in a change of 0.63 eV, where 0.5 was allowed and predicting no change gives 1.03", "least_change_taken_as_resolved": "0.65 eV"}}, "failed": {"barrier for electrons": "an error in a change of 1.63 eV, against a bar of 0.50 and 1.60 for predicting no change"}}, "known_limit": "Against 12 measured cases on GaN and SiC, ten of this method's conduction edges were within about 0.8 eV, as often high as low. MgO's was about 3 eV too low, and that of an oxide of Al and Ti 1.5 eV too high. So a change in the barrier for electrons between insulators was no better than predicting none.", "caveats": ["By our own rule, a cell is partly crystallised if its cations' strongest Bragg peak is over half a perfect crystal's. Glassy ones have 0.15 to 0.4 of it, and some lie between.", "The hybrid's gaps of these glasses can miss those of real films by about 2 eV either way. Silica's is 9.9 eV against a measured 8.9 (Afanas'ev and Stesmans, 2000), and MgO's barriers on GaN are 2.3 eV for holes and 0.1 for electrons, against a measured 1.2 and 2.8 (Supardan and colleagues, 2019)."], "percent_of_stacks_with_a_gap": 100.0, "channel_gap_ev": 3.137, "values": {"electron_barrier_ev": -0.043, "hole_barrier_ev": 2.017, "insulator_gap_ev": 5.111}, "standard_errors_of_sampling": {"electron_barrier_ev": 0.216, "hole_barrier_ev": 0.244, "insulator_gap_ev": 0.077}, "partly_crystallised_but_counted_with_the_rest": {"stacks": "0 of 10", "cells_of_the_glass": "0 of 6"}, "definitions": "The barrier for holes is the channel's valence edge less the insulator's, and that for electrons is the insulator's conduction edge less the channel's. By our own rule, the glass's valence edge passes over one filled level for every 20 anions, which in oxides usually puts it 0.2 to 0.7 eV under the highest, and with nitrogen can put it further. Its conduction edge passes over up to as many empty levels that are spread over fewer than ten atoms.", "run_times": ["r²SCAN and HSE06 on the channel's crystal in our DFT code (8 atoms): 8 s on 16 vCPUs (Intel Xeon).", "melt, quench and vibrations of the glass with PET-MAD, 6 runs (98 atoms): 1,213 to 2,174 s each on 4 vCPUs (AMD EPYC, Intel Xeon).", "r²SCAN relaxation of the glass in our DFT code, 6 runs (98 atoms): 298 to 1,382 s each on 16 vCPUs (Intel Xeon).", "levels of the glass in our DFT code, once with HSE06 and twice with dielectric-dependent PBE0, 6 runs (98 atoms): 363 to 659 s each on 16 vCPUs (AMD EPYC, Intel Xeon).", "melt and quench of the insulator on the channel with PET-MAD, 10 runs (263 atoms): 556 to 2,105 s each on 16 vCPUs (AMD EPYC, Intel Xeon).", "r²SCAN relaxation of the stack in our DFT code, 10 runs (359 atoms): 225 to 705 s each on 16 vCPUs (Intel Xeon)."]}